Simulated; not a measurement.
{"formula": "TlAgUTe3", "space_group": "Cmcm", "property": "plasma frequency and Fermi velocity", "method": {"name": "r²SCAN+rVV10", "program": "The DFT code and BoltzTraP2 26.3.1", "known_error": "In our tests on 28 metals, its plasma frequencies missed the measured ones by 13% in the median and were mostly too high, most of all in the magnets Fe and FeSn, at 1.7 and 2.6 times the measured."}, "notes": ["BoltzTraP2 interpolated the bands from 396 irreducible k-points. The sums over the Fermi surface are at 300 K, without spin–orbit coupling. The plasma frequency is Drude's, unscreened. All electrons are taken to have one mean free path λ, which isn't calculated. Correlations that make electrons heavier are left out.", "In reality an actinide's 5f bands are much changed by spin–orbit coupling and by correlation, which are left out, so these figures are only a rough guide wherever those bands reach the Fermi level.", "These are the figures of the magnetic order that is given, and can change much with that order.", "The remaining notes are on the crystal's structure and ground state.", "A partly filled 5f shell has several states in r²SCAN, and a calculation can end in one that is up to 0.1 eV per atom above the lowest, with another gap and another ranking of the magnetic orders. In our tests, r²SCAN's volumes for metals with moments on uranium ran from 4% too small to 7% too large.", "DFT can miss strong correlation in the 5f bands of uranium, so the real states at the Fermi level may be quite different.", "r²SCAN+rVV10 can give a metal moments that are too large, or that the real one lacks, and can choose the wrong order."], "caution": "The crystal's structure or ground state is in some doubt; see the notes after the results.", "structure": {"cell": {"a": 4.404, "b": 15.089, "c": 11.399}, "sites": [["Tl", "4c", 0, 0.2413, 0.25], ["Ag", "4c", 0, 0.5362, 0.25], ["U", "4a", 0, 0, 0], ["Te", "4c", 0, 0.9208, 0.25], ["Te", "8f", 0, 0.362, 0.5482]], "relaxed_in": "r²SCAN+rVV10", "starting_structure": "a calculated one from the Open Quantum Materials Database"}, "values": {"plasma_frequency_eV": 1.39, "rms_fermi_velocity_1e5_m_per_s": 2.45, "resistivity_times_mean_free_path_1e-16_ohm_m2": 75.8, "lowest_plasma_frequency_eV": 0.28, "highest_plasma_frequency_eV": 2.27, "resistivity_times_mean_free_path_along_best_axis_1e-16_ohm_m2": 31.3, "resistivity_times_mean_free_path_along_worst_axis_1e-16_ohm_m2": null}, "ground_state": {"method": "r²SCAN+rVV10", "program": "dft", "energy_above_hull_meV_per_atom": 0, "magnetic_order": "antiferromagnetic"}, "notes_on_the_results": {"notes": ["The plasma frequency is 2.27 eV along a, 0.72 along c and 0.28 along b, with a root mean square of 1.39. On their own k-mesh, these sums have 0.39 states per eV and atom at the Fermi level.", "The resistivity times λ is 31.3 × 10⁻¹⁶ Ω m² along a, 139 along c and 2200 along b, with a harmonic mean of 75.8. A product of over 999 isn't given as a value, since it is only rough, and the k-mesh's noise can make it far too low.", "The remaining notes are on the crystal's structure and ground state.", "The ground state's moments on uranium are the spins alone, without the orbital moments that spin–orbit coupling brings. The real moments on uranium, and their order, may be quite different, and in many such metals they vanish."]}, "run_times": {"this_property": ["r²SCAN+rVV10 single point with band energies, 5 runs (12 atoms, 288 k-points, spin-polarised): from 2.1 min (bands at 320 k-points) to 8.3 min (bands at 396 k-points) on 16 vCPUs, summing to 26 min.", "BoltzTraP2, band interpolation and Boltzmann transport, 3 runs (12 atoms, 4 bands): from 2 s (396 irreducible k-points) to 3 s (168 irreducible k-points) on 4 vCPUs (AMD EPYC), summing to 8 s.", "Together these used 7.1 vCPU-hours."]}}